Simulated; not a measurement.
{"formula": "NiAl2O4", "space_group": "Imma", "property": "a calculation that gave no result", "of": {"calculation": "a search for hops in a learned potential", "settings": {"ion": "Ni", "by": "interstitial"}}, "method": {"name": "a search for hops in a learned potential, for the crystal as relaxed in r²SCAN+U (U = 2.4 eV on Ni)", "program": "UPET 0.3.1, and the DFT code"}, "notes": ["The remaining notes are on the crystal's structure and ground state.", "In our tests on oxides of divalent Mn or Ni, the gap in r²SCAN with a U was mostly too narrow, by up to 1.8 eV.", "r²SCAN+U can choose the wrong magnetic order, or give one to a crystal that really has none."], "caution": "The crystal's structure or ground state is in some doubt; see the notes after the results.", "structure": {"cell": {"a": 5.693, "b": 5.859, "c": 7.938}, "sites": [["Ni", "4e", 0, 0.25, 0.634], ["Al", "4a", 0, 0, 0], ["Al", "4c", 0.25, 0.25, 0.25], ["O", "8h", 0, 0.0357, 0.2382], ["O", "8i", 0.2213, 0.25, 0.0096]], "relaxed_in": "r²SCAN+U (U = 2.4 eV on Ni)", "starting_structure": "a calculated one from the Materials Project"}, "ground_state": {"method": "r²SCAN+U", "program": "dft", "energy_above_hull_meV_per_atom": 61, "magnetic_order": "antiferromagnetic"}, "notes_on_the_results": {"notes": ["No barrier is given for interstitial Ni, since the search in the learned potential failed to reach the saddle of a hop that may decide the barrier. So DFT had no sound path to calculate. The search ran in the learned potential PET-OMat, in a supercell of 56 atoms that repeats every 8.2 Å, with the crystal's lattice held. The interstitial and its saddles were then relaxed again in a cell of 280 atoms (15.1 Å), whose energies are given. The potential has no notion of charge. The interstitial can rest in several forms. Form A is a pair of Ni atoms 2.28 Å apart that share one Ni site. Form B, which is 0.25 eV higher, is a pair of Ni atoms 2.27 Å apart that share one Ni site. Energies are counted from the interstitial's lowest form. The interstitial's lowest hops are one from form A to form A, in which 3 atoms move, but not in step, by 1.35, 1.35 and 0.91 Å, with its saddle at 0.44 eV; one from form B to form B, in which 3 atoms move together, by 1.18, 1.18 and 0.84 Å, at 0.47 eV; one from form A to form B, in which 3 atoms move, but not in step, by 1.35, 1.18 and 0.85 Å, at 0.58 eV; one from form A to form B, of 2.00 Å, at 0.77 eV (0.60 in the smaller cell); one from form B to form B, of 1.83 Å along a, at 0.87 eV (0.47 in the smaller cell). Of 11 candidate hops, 6 were followed to a saddle. As the potential relaxes them, without DFT, the hops that it followed to a saddle cross the crystal along b at 0.44 eV, which is at best an upper limit. That figure doesn't count as a value. Halfway along, and roughly relaxed by the potential in the smaller cell, 2 hops whose saddles weren't reached lie at 0.33 eV and 0.45 eV. The search broke down there, so that is no result. Their bands had their highest images at 0.46 eV and 38.88 eV when given up, which is no result either. Every barrier, place, length and energy here, but the perfect crystal's, comes from structures that the learned potential relaxed and DFT didn't. Fixed settings of the search for hops, unless a run says otherwise: BFGS relaxes the defect's forms to 0.015 eV/Å or for 150 steps, whichever comes first. Each hop is first relaxed halfway along, in up to 5 of the roomiest ways past the atoms in between. Only hops that may bear on a barrier, and a few more, get a band, by one of those ways. Another way gets one only if its middle lies below that band's top, so a lower way can be missed. A band starts with 5 to 9 images between its ends, and has springs of 1 eV/Å² and the improved tangent. FIRE moves it to 0.3 eV/Å or for 25 steps, and then, with its top image climbing and looser limits for the others, to 0.04 eV/Å or for 80 steps. A band that passes a resting place is split there. A top image that hasn't settled is then moved on its own, by BFGS. A hop is given up if its ends relax to other places, if over 0.12 eV/Å is left on its top image, or if an atom jumps over 2.2 Å between images. In a larger cell BFGS relaxes each form and saddle to 0.01 eV/Å or for 110 steps, with a saddle kept from moving along its band. Any band still running 120 minutes into the search is stopped, and so is any relaxation at 180 minutes. Within one search, any second potential only recalculates the energies, with no atom moved, and its figures aren't given here.", "The remaining notes are on the crystal's structure and ground state.", "The crystal's relaxation began in space group Fd-3m with 14 atoms in the primitive cell, and didn't keep that symmetry.", "The crystal lies 61 meV per atom above another structure of this formula, one from OQMD in space group P4_122."]}, "run_times": {"this_calculation": ["The learned potential PET-OMat, relaxations and nudged elastic bands for an interstitial's hops, then single points of the smaller cell in MACE-MPA-0 (57 atoms, at least 6 paths, minima and saddles relaxed again with 281 atoms): 17 min on 16 vCPUs (AMD EPYC)."]}}